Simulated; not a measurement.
{"formula": "K4CeU3S8", "space_group": "R-3m", "property": "band gap", "method": {"name": "HSE06, without phonons or spin–orbit coupling", "program": "dft", "known_error": "We have no test on such magnets, and in our tests on four magnetic dioxides of actinides HSE06 missed the measured gap by 0.3 eV on average."}, "notes": ["Whether the gap is direct is left open, since the calculated cell is nearly 4 copies of a smaller one, whose bands it folds together.", "HSE06 with spin–orbit coupling isn't set up here for magnets.", "Spin–orbit coupling, which is left out, splits a partly filled f shell, and may change this gap markedly.", "The remaining notes are on the crystal's structure and ground state.", "r²SCAN leaves the 4f electron of trivalent Ce at the Fermi level, which can make an insulator a metal. A partly filled 4f shell has several states in r²SCAN, and a calculation can end in one that is up to 0.1 eV per atom above the lowest.", "A partly filled 5f shell has several states in r²SCAN, and a calculation can end in one that is up to 0.1 eV per atom above the lowest, with another gap and another ranking of the magnetic orders.", "The ground state's moments on uranium are the spins alone, without the orbital moments that spin–orbit coupling brings. The real moments on uranium, and their order, may be quite different, or they may vanish.", "r²SCAN puts the filled 5f levels of uranium too high and the empty ones too low, which can close a gap, and then makes its magnetic order unreliable.", "r²SCAN+rVV10 can give a metal moments that are too large, or that the real one lacks, and can choose the wrong order."], "caution": "Some of these results are doubtful; see the notes after them.", "values": {"band_gap_eV": 0.38, "gap_type": null, "least_direct_gap_eV": null, "band_gap_with_spin_orbit_eV": null}, "structure": {"cell": {"a": 8.301, "c": 21.824}, "sites": [["K", "3a", 0, 0, 0], ["K", "9e", 0.5, 0, 0], ["Ce", "3b", 0, 0, 0.5], ["U", "9d", 0.5, 0, 0.5], ["S", "6c", 0, 0, 0.2361], ["S", "18h", 0.1647, 0.8353, 0.0968]], "relaxed_in": "r²SCAN+rVV10", "starting_structure": "a calculated one from the Alexandria database"}, "ground_state": {"method": "r²SCAN+rVV10", "program": "dft", "energy_above_hull_meV_per_atom": 0, "band_gap_eV": 0.0, "band_gap_with_spin_orbit_eV": 0.0, "magnetic_order": "ferromagnetic"}, "notes_on_the_results": {"notes": ["HSE06's state is the lower of two that were found with the d or f orbitals filled differently, by 66 meV per atom.", "The remaining notes are on the crystal's structure and ground state.", "The ground state's bands, in r²SCAN+rVV10, touch or overlap only slightly, and that functional can close a real gap.", "Spin–orbit coupling takes the ground state's density of states at the Fermi level from 0.05 to 0.13 per eV per atom."]}, "run_times": {"this_property": ["HSE06 single point with band energies (16 atoms, 50 k-points, bands at 3 k-points, spin-polarised): 28 min on 16 vCPUs (Intel Xeon).", "HSE06 single point with band energies, 3 runs (16 atoms, 50 k-points, spin-polarised): from 19 min (bands at 3 k-points) to 26 min (bands at 9 k-points) on 32 vCPUs (Intel Xeon), summing to 68 min.", "PBEsol+U single point, 6 runs (16 atoms, 9 k-points, spin-polarised): 23 s to 14 min each on 4 vCPUs (Intel Xeon), summing to 45 min.", "PBEsol+U search for the lowest filling of the orbitals (16 atoms, 9 k-points, spin-polarised, light settings): 2.1 min on 4 vCPUs (Intel Xeon).", "Together these used 47 vCPU-hours."]}}